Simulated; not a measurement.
{"formula": "Li3CuFe2O6", "space_group": "C2/m", "property": "effective masses", "method": {"name": "r²SCAN+U without spin–orbit coupling or phonons, as the bare bands' conductivity masses, averaged over each edge's carriers at 300 K", "program": "The DFT code and BoltzTraP2 26.3.1"}, "notes": ["A carrier's mass is the harmonic mean over directions.", "The distance to the next band is the least at one k-point, among the states within 0.1 eV of the edge.", "The moments are held in their order, which a real crystal may have lost at 300 K. Another order, even of nearly the same energy, can halve or double a heavy mass.", "Values are capped at 50 mₑ. A heavier mass is only rough, and the interpolation's noise can make it far too light.", "These masses can depend strongly on the U, and with the same U two codes differed by a quarter in one of our tests. Real carriers in such a crystal may hop as small polarons, which are left out.", "The remaining notes are on the crystal's structure and ground state.", "r²SCAN binds monovalent Cu in oxides too weakly against divalent Cu and the metal, by about 0.1 eV for each Cu atom in our test against measurement. So it makes Cu₂O unstable against CuO and Cu, though the real one is stable.", "r²SCAN+U can choose the wrong magnetic order, or give one to a crystal that really has none."], "caution": "Some of these results are doubtful; see the notes after them.", "structure": {"cell": {"a": 12.826, "b": 2.935, "c": 5.878, "beta": 103.72}, "sites": [["Li", "2a", 0, 0, 0], ["Li", "4i", 0.338, 0, 0.6672], ["Cu", "2c", 0, 0, 0.5], ["Fe", "4i", 0.3337, 0, 0.1707], ["O", "4i", 0.1611, 0, 0.5898], ["O", "4i", 0.1698, 0, 0.0719], ["O", "4i", 0.4964, 0, 0.2651]], "relaxed_in": "r²SCAN+U (U = 2.5 eV on Fe)", "starting_structure": "a calculated one from the Materials Project"}, "values": {"electron_mass_mₑ": 4.3, "electron_masses_by_direction_mₑ": {"along b": 1.9, "at 24° from [101]": 6.7, "at 17° from [10−1]": "over 50"}, "electron_density_of_states_mass_mₑ": 8.7, "effective_density_of_conduction_states_at_300_K_per_cm3": 6.4e+20, "distance_to_the_next_conduction_band_of_its_spin_eV": 0.24, "hole_mass_mₑ": 2.5, "hole_masses_by_direction_mₑ": {"along b": 1.1, "at 22° from [101]": 3.3, "at 19° from [10−1]": "over 50"}, "hole_density_of_states_mass_mₑ": 4.4, "effective_density_of_valence_states_at_300_K_per_cm3": 2.3e+20, "distance_to_the_next_valence_band_of_its_spin_eV": 0.02}, "ground_state": {"method": "r²SCAN+U", "program": "dft", "energy_above_hull_meV_per_atom": 28, "magnetic_order": "antiferromagnetic"}, "notes_on_the_results": {"notes": ["Electrons: 1.86 mₑ along b, 6.65 at 24° from [101] and 80 at 17° from [10−1], with a harmonic mean of 4.28. Their density-of-states mass, with all bands and valleys, is 8.68 mₑ. At the edge's own wavevector, the next band of its spin lies 0.37 eV higher. Among the states within 0.1 eV of the edge, that vertical distance falls to about 0.24 eV.", "Holes: 1.13 mₑ along b, 3.32 at 22° from [101] and 1800 at 19° from [10−1], with a harmonic mean of 2.53. Their density-of-states mass, with all bands and valleys, is 4.40 mₑ. At the edge's own wavevector, the next band of its spin lies 0.05 eV lower. Among the states within 0.1 eV of the edge, that vertical distance falls to about 0.02 eV.", "The gap of these bands, 0.85 eV, is well under HSE06's, 2.08, but HSE06 can overstate the gaps of such compounds, so either may be the nearer.", "The magnetic cell is twice as large as the crystal's primitive cell. That folds the bands, so the next band can be the same one, brought from another wavevector.", "The remaining notes are on the crystal's structure and ground state.", "The crystal has moments on Cu, which has no U, and in our tests on such compounds the gap in r²SCAN+U was typically a third of HSE06's."], "on_the_method": {"known_error": "We have no test on magnets or on bands as narrow as its electrons', whose masses depend strongly on the functional and the U, and whose real carriers often hop as small polarons."}}, "run_times": {"this_property": ["r²SCAN+U single point with band energies, 6 runs (24 atoms, 240 k-points, spin-polarised): from 35 s (bands at 1 k-point) to 2.4 min (bands at 320 k-points) on 16 vCPUs, summing to 6.3 min.", "BoltzTraP2, band interpolation and Boltzmann transport (24 atoms, 12 bands, 605 irreducible k-points): 12 s on 4 vCPUs (AMD EPYC).", "Together these used 1.7 vCPU-hours."]}}